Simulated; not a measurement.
{"formula": "Mg30CdZnO32", "space_group": "P4/mmm", "property": "phonon spectrum", "method": {"name": "harmonic phonons by finite displacements in r²SCAN", "program": "The DFT code for the forces and phonopy 4.13 for the interpolation, with our own scripts for the force constants and sums", "known_error": "In our tests of r²SCAN on insulators without moments, the highest optical frequency at Γ, without any longitudinal shift, was typically 1.3% from the measured one (91 crystals) and the entropy at 298 K 1.2% (62), with nine in ten within about 6 and 4%, but one soft polar mode was 30% too low."}, "notes": ["The force constants are from frozen waves at 6 distinct wavevectors, on a superlattice that is at least 16 Å across.", "The LO–TO splitting is from Born charges and ε∞ found by perturbation theory with r²SCAN.", "The optical frequencies at Γ are without the shift of the longitudinal modes.", "The sums over the modes are given whether or not the crystal survives to each temperature, and leave out anharmonicity and thermal expansion.", "But for a few atoms, the crystal's cell is nearly 32 copies of a smaller one.", "The smaller cell's bands and phonon branches are folded into this one's zone, so a gap may be direct, or a state or mode lie at Γ, only by that folding.", "An instability between the calculated wavevectors could be missed, as could a weak one to a uniform strain.", "The Debye temperature is that of a Debye spectrum with the same mean frequency, and can lie far from the usual one, which rests on the sound waves.", "The dispersion's lines are in the reciprocal axes of the conventional cell, and run from Γ up to the wave that doubles the primitive cell. A point with * is interpolated, which is least sure for the lowest branches, and can make a real mode imaginary. At ζ = 0 the longitudinal modes have their shift for that direction. Only the lowest and the highest modes are listed, and … stands for the rest.", "The remaining notes are on the crystal's structure and ground state.", "The gap in r²SCAN is typically 20 to 30% too narrow, by our tests."], "values": {"has_imaginary_modes": false, "highest_frequency_cm-1": 713, "optical_frequencies_at_gamma_cm-1": [140, 141, 141, 155, 155, 212, 213, 215, 215, 217, 217, 217, 220, 230, 230, 242, 242, 254, 255, 255, 255, 255, 258, 258, 259, 259, 260, 263, 267, 267, 267, 268, 270, 270, 270, 288, 288, 288, 301, 306, 306, 306, 312, 312, 314, 314, 315, 316, 317, 317, 318, 319, 319, 320, 322, 323, 323, 325, 325, 336, 338, 339, 339, 340, 340, 343, 343, 345, 350, 350, 351, 351, 352, 353, 355, 356, 358, 358, 359, 359, 361, 364, 364, 365, 369, 370, 370, 370, 370, 373, 373, 373, 380, 383, 385, 385, 389, 389, 392, 392, 398, 398, 398, 400, 400, 400, 406, 406, 407, 410, 411, 411, 411, 411, 411, 413, 413, 414, 414, 414, 416, 418, 418, 418, 422, 422, 423, 435, 440, 440, 442, 443, 444, 444, 445, 448, 448, 448, 450, 450, 450, 450, 451, 464, 464, 472, 472, 472, 483, 486, 486, 494, 494, 495, 497, 497, 499, 518, 527, 527, 534, 537, 537, 543, 560, 567, 568, 568, 573, 579, 579, 580, 580, 581, 582, 582, 584, 585, 585, 587, 602, 602, 613, 613, 615, 616, 636, 637, 649], "highest_longitudinal_frequency_at_gamma_cm-1": 713, "frequencies_at_zone_boundary_cm-1": {"X": [104, 105, 119, 120, 145, 145, 146, 168, 173, 183, 186, 212, 222, 223, 225, 230, 231, 233, 241, 252, 253, 253, 254, 255, 256, 259, 261, 262, 262, 262, 263, 263, 264, 269, 274, 274, 276, 276, 283, 283, 283, 286, 287, 289, 290, 294, 295, 296, 297, 297, 303, 304, 310, 313, 315, 320, 321, 325, 334, 336, 337, 340, 342, 343, 344, 344, 346, 347, 351, 353, 354, 355, 356, 356, 357, 357, 358, 359, 359, 359, 360, 362, 363, 364, 365, 366, 367, 372, 378, 379, 383, 383, 383, 385, 386, 389, 392, 393, 393, 394, 395, 396, 396, 397, 397, 398, 399, 399, 403, 403, 403, 404, 405, 405, 408, 409, 411, 412, 416, 416, 416, 417, 419, 420, 420, 420, 420, 424, 424, 426, 429, 429, 430, 436, 436, 436, 441, 448, 449, 451, 451, 460, 465, 466, 468, 469, 471, 471, 476, 476, 478, 481, 482, 484, 486, 487, 488, 502, 512, 514, 515, 517, 518, 525, 526, 530, 534, 535, 543, 545, 551, 559, 577, 578, 578, 583, 586, 586, 586, 590, 595, 609, 612, 615, 620, 620, 621, 629, 642, 659, 672, 700], "Z": [108, 108, 113, 113, 145, 163, 163, 169, 169, 169, 180, 202, 224, 224, 224, 226, 227, 227, 248, 249, 253, 256, 256, 258, 258, 258, 261, 261, 262, 263, 264, 264, 269, 269, 271, 271, 279, 279, 282, 282, 284, 285, 289, 290, 290, 292, 292, 296, 296, 296, 302, 309, 311, 315, 315, 315, 316, 316, 336, 336, 338, 341, 341, 343, 343, 343, 343, 345, 351, 352, 352, 354, 356, 356, 356, 357, 358, 359, 359, 361, 362, 363, 363, 364, 371, 371, 371, 377, 384, 384, 384, 384, 385, 388, 388, 389, 389, 391, 391, 394, 394, 395, 395, 396, 397, 398, 398, 399, 400, 400, 401, 404, 404, 407, 408, 408, 408, 411, 411, 411, 418, 418, 420, 420, 420, 421, 422, 422, 423, 428, 428, 429, 429, 437, 437, 438, 440, 447, 449, 449, 452, 464, 464, 466, 466, 466, 473, 473, 473, 474, 477, 480, 483, 483, 483, 485, 487, 487, 516, 516, 518, 518, 525, 528, 528, 528, 530, 530, 540, 541, 557, 569, 580, 580, 581, 581, 586, 586, 587, 588, 600, 612, 615, 615, 616, 616, 624, 629, 642, 655, 676, 687], "M": [122, 127, 127, 142, 142, 145, 145, 174, 174, 177, 186, 186, 204, 236, 236, 236, 236, 238, 239, 245, 246, 246, 246, 246, 249, 250, 250, 251, 258, 258, 260, 263, 274, 274, 282, 283, 284, 285, 285, 285, 285, 287, 288, 289, 289, 290, 290, 294, 300, 301, 302, 302, 305, 305, 307, 307, 307, 307, 316, 321, 321, 321, 326, 340, 344, 344, 355, 357, 358, 358, 360, 360, 361, 362, 363, 363, 367, 367, 373, 374, 378, 378, 380, 381, 381, 381, 384, 385, 385, 386, 387, 388, 388, 388, 390, 390, 392, 392, 394, 394, 396, 396, 396, 398, 399, 400, 401, 402, 402, 405, 406, 406, 408, 409, 409, 409, 409, 410, 412, 413, 413, 414, 415, 418, 418, 419, 419, 422, 422, 422, 422, 422, 427, 429, 439, 439, 439, 441, 444, 445, 445, 448, 448, 451, 451, 456, 462, 463, 463, 471, 480, 482, 482, 482, 483, 489, 496, 496, 511, 518, 518, 520, 534, 534, 535, 535, 538, 539, 541, 548, 548, 552, 552, 556, 558, 565, 567, 567, 568, 591, 603, 620, 620, 621, 624, 627, 627, 661, 671, 672, 672, 708], "R": [129, 129, 130, 132, 138, 142, 166, 167, 170, 175, 176, 196, 208, 214, 235, 237, 237, 238, 242, 243, 243, 248, 249, 250, 251, 251, 252, 254, 255, 261, 261, 262, 266, 270, 282, 282, 283, 284, 284, 285, 286, 287, 288, 288, 290, 291, 292, 296, 299, 303, 303, 304, 304, 306, 308, 310, 312, 313, 314, 321, 322, 323, 324, 326, 349, 350, 352, 356, 359, 360, 362, 363, 363, 363, 365, 366, 367, 368, 372, 373, 373, 374, 374, 376, 377, 380, 381, 384, 384, 385, 386, 386, 387, 390, 390, 391, 392, 392, 393, 393, 394, 397, 397, 399, 400, 401, 401, 401, 403, 407, 407, 408, 408, 408, 409, 409, 410, 411, 412, 414, 414, 416, 420, 420, 421, 421, 421, 422, 422, 422, 422, 423, 427, 427, 434, 436, 437, 438, 438, 442, 444, 445, 449, 451, 452, 454, 467, 471, 472, 473, 474, 476, 479, 480, 482, 493, 494, 495, 506, 513, 517, 518, 524, 535, 538, 538, 539, 544, 544, 549, 550, 550, 552, 556, 560, 562, 566, 570, 580, 587, 610, 614, 618, 621, 622, 630, 632, 659, 668, 676, 676, 695], "A": [136, 138, 138, 139, 139, 168, 175, 176, 177, 177, 177, 177, 177, 177, 180, 184, 210, 210, 210, 210, 210, 236, 268, 272, 272, 274, 276, 277, 277, 277, 277, 277, 278, 278, 279, 279, 280, 280, 280, 290, 298, 298, 304, 304, 304, 315, 316, 316, 317, 317, 319, 320, 320, 320, 321, 321, 321, 323, 323, 323, 324, 324, 325, 325, 325, 325, 325, 325, 325, 328, 330, 332, 350, 350, 355, 357, 357, 361, 363, 363, 367, 368, 368, 370, 371, 373, 384, 384, 386, 386, 388, 390, 392, 392, 394, 394, 395, 396, 398, 399, 399, 399, 401, 406, 406, 409, 409, 410, 411, 411, 412, 413, 413, 413, 417, 418, 422, 422, 422, 423, 423, 423, 424, 424, 425, 425, 428, 431, 431, 431, 431, 431, 431, 434, 434, 438, 441, 442, 442, 443, 443, 444, 444, 445, 446, 448, 448, 448, 449, 449, 449, 449, 450, 457, 460, 472, 480, 480, 517, 535, 535, 538, 538, 540, 541, 543, 550, 550, 551, 554, 555, 556, 557, 557, 557, 558, 558, 560, 560, 569, 577, 577, 583, 607, 663, 663, 669, 670, 675, 675, 677, 706]}, "dispersion_cm-1": {"(ζ, 0, 0)": {"ζ = 0": [0, 0, 0, 140, 141, 141, 155, 157, 211, 213, 215, 215, 217, 217, 217, 220, 230, 231, 242, 242, "…", 616, 636, 637, 649, 713], "ζ = 1/4*": [59, 59, 85, 138, 141, 143, 148, 159, 185, 195, 212, 217, 220, 226, 228, "…", 625, 639, 651, 659, 708], "ζ = 1/2": [104, 105, 119, 120, 145, 145, 146, 168, 173, 183, 186, 212, 222, 223, 225, "…", 629, 642, 659, 672, 700]}, "(ζ, ζ, 0)": {"ζ = 0": [0, 0, 0, 140, 141, 141, 155, 157, 211, 213, 215, 215, 217, 217, 217, 220, 230, 231, 242, 242, "…", 616, 636, 637, 649, 713], "ζ = 1/4*": [69, 83, 123, 140, 142, 145, 150, 155, 183, 185, 202, 203, 216, 221, 221, "…", 642, 651, 657, 667, 709], "ζ = 1/2": [122, 127, 127, 142, 142, 145, 145, 174, 174, 177, 186, 186, 204, 236, 236, 236, 236, 238, 239, 245, "…", 627, 627, 661, 671, 672, 672, 708]}, "(0, 0, ζ)": {"ζ = 0": [0, 0, 0, 140, 141, 141, 155, 155, 211, 213, 215, 215, 217, 217, 217, 220, 230, 230, 242, 242, 254, 255, 255, 255, 255, "…", 616, 636, 637, 649, 705], "ζ = 1/4*": [60, 60, 86, 137, 137, 147, 157, 157, 189, 189, 205, 218, 218, 218, 223, 231, 238, 240, 240, 244, 244, 246, "…", 626, 639, 651, 657, 699], "ζ = 1/2": [108, 108, 113, 113, 145, 163, 163, 169, 169, 169, 180, 202, 224, 224, 224, 226, 227, 227, 248, 249, 253, "…", 629, 642, 655, 676, 687]}}, "density_of_states": {"bin_width_cm-1": 40, "percent_of_modes": [0, 0, 1, 3, 2, 4, 9, 11, 10, 15, 17, 8, 4, 6, 5, 3, 2, 1]}, "mean_frequency_cm-1": 388, "mean_frequency_by_element_cm-1": {"Mg": 345, "Cd": 170, "Zn": 191, "O": 441}, "debye_temperature_of_the_mean_frequency_K": 745, "widest_gap_cm-1": 7, "branch_groups": [{"branches": 191, "range_cm-1": [0, 680], "kinetic_energy_percent": {"O": 50, "Mg": 47}}, {"branches": 1, "range_cm-1": [687, 713], "kinetic_energy_percent": {"O": 64, "Mg": 35}}], "zero_point_energy_meV_per_atom": 72.2, "vibrational_free_energy_meV_per_atom": {"50 K": 72, "100 K": 72, "200 K": 67, "298 K": 56, "600 K": -14, "1000 K": -162}, "vibrational_entropy_J_per_K_mol_atoms": {"50 K": 0.2, "100 K": 1.6, "200 K": 7.8, "298 K": 14.3, "600 K": 29.1, "1000 K": 41.3}, "isochoric_heat_capacity_J_per_K_mol_atoms": {"50 K": 0.6, "100 K": 4.5, "200 K": 13.7, "298 K": 18.6, "600 K": 23.1, "1000 K": 24.2}, "isochoric_specific_heat_at_298_K_J_per_g_K": 0.839, "mean_on_site_force_constant_N_per_m": {"Mg": 187, "Cd": 246, "Zn": 172, "O": 195}, "rms_displacement_along_one_axis_at_298_K_Å": {"Mg": 0.064, "Cd": 0.058, "Zn": 0.068, "O": 0.064}, "rms_displacement_along_one_axis_at_0_K_Å": {"Mg": 0.047, "Cd": 0.032, "Zn": 0.039, "O": 0.051}, "rms_displacement_by_axis_at_298_K_Å": {"Mg": {"c": 0.064, "perpendicular to c": 0.064}, "Cd": {"c": 0.058, "perpendicular to c": 0.058}, "Zn": {"c": 0.056, "perpendicular to c": 0.073}, "O": {"c": 0.064, "perpendicular to c": 0.064}}}, "structure": {"cell": {"a": 8.461, "c": 8.45}, "sites": [["Mg", "1a", 0, 0, 0], ["Mg", "1b", 0, 0, 0.5], ["Mg", "2e", 0, 0.5, 0.5], ["Mg", "2f", 0, 0.5, 0], ["Mg", "4j", 0.2477, 0.2477, 0], ["Mg", "4k", 0.2499, 0.2499, 0.5], ["Mg", "8s", 0.2498, 0, 0.2503], ["Mg", "8t", 0.2473, 0.5, 0.2526], ["Cd", "1c", 0.5, 0.5, 0], ["Zn", "1d", 0.5, 0.5, 0.5], ["O", "2g", 0, 0, 0.2503], ["O", "2h", 0.5, 0.5, 0.2629], ["O", "4i", 0, 0.5, 0.2514], ["O", "4l", 0.2481, 0, 0], ["O", "4m", 0.2491, 0, 0.5], ["O", "4n", 0.2368, 0.5, 0], ["O", "4o", 0.2441, 0.5, 0.5], ["O", "8r", 0.2505, 0.2505, 0.2498]], "relaxed_in": "r²SCAN", "starting_structure": "a calculated one from the Materials Project"}, "ground_state": {"method": "r²SCAN", "program": "dft", "energy_above_hull_meV_per_atom": 17, "magnetic_order": "none"}, "notes_on_the_results": {"notes": ["The zone's boundary is listed only where a wave doubles the cell. The softest mode there has 39% of its kinetic energy on Cd, 27% on Mg, 20% on O and 14% on Zn, and moves the atoms mostly along c. Cd moves furthest."]}, "run_times": {"this_property": ["r²SCAN single point (64 atoms, 16 k-points): 34 s on 4 vCPUs (AMD EPYC).", "r²SCAN single point, 147 runs: from 15 s (64 atoms, 16 k-points) to 67 s (128 atoms, 8 k-points) on 16 vCPUs, summing to 76 min.", "r²SCAN DFPT permittivity and Born charges with their ground state (64 atoms, 3×3×3 k-mesh, further k-points of its own for the field's response): 43 s on 16 vCPUs (AMD EPYC).", "phonopy, phonon spectrum and thermal properties from given force constants (64 atoms): 12 s on 4 vCPUs (AMD EPYC).", "phonopy, phonon density of states from given force constants (64 atoms): 5 s on 4 vCPUs (AMD EPYC).", "phonopy, phonon dispersion from given force constants (64 atoms): 3 s on 4 vCPUs (AMD EPYC).", "Together these used 21 vCPU-hours."]}}